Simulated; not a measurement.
{"subject": "Diffusion of one Ru adatom on Cu(100) with Si in a quarter of its top layer", "series": ["Adatoms on Cu(100) with Si in a quarter of its top layer, in which the adatom changes", "Ru adatoms on Cu(100), with a solute in a quarter of its top layer, in which the solute changes"], "substrate": "The cell has Cu₇₆Si₄ and one adatom, in 10.07 × 10.07 Å at 90°, and is 22.6 Å high. It was cut from the fcc crystal (a = 3.561 Å in r²SCAN+rVV10), with close-packed rows along x, and its lowest 32 atoms are held. The added element's arrangement is a chosen model, p(2×2), and wasn't compared with others, such as mixed, clustered or misfitted ones. The clean slab was relaxed in each semilocal method, also from one random shake, which found nothing lower by over 0.02 eV. No other reconstruction was tried, whatever the real face does.", "method": {"r²SCAN+rVV10": "Plane-wave PAW in the DFT code, with a cutoff of 450 eV (the middle of a smooth one), 3 × 3 k-points centred on Γ, Gaussian smearing of 0.15 eV extrapolated to zero, and a dipole correction. Spin is collinear, with a free moment. Each site and saddle is converged to 0.03 eV/Å on DFT's own forces, and each saddle's DFT curvature along its path is negative or nearly zero, unless a doubt says otherwise. Forces had an SCF tolerance of 1e-6 eV an atom, which is looser than the default. Each energy had the default, and the program's search for lower electronic states.", "PBEsol": "Converged in the same way at its own lattice constant (+0.1%), with a cutoff of 420 eV. r²SCAN+rVV10's points didn't give its barriers, so it had a search of its own, from those paths.", "RPBE": "Converged in the same way at its own lattice constant (+3.2%), with a cutoff of 420 eV. r²SCAN+rVV10's points didn't give its barriers, so it had a search of its own, from those paths.", "search": "The learned potential PET-MAD-S v1.6.0, corrected to this case's 23 r²SCAN+rVV10 points, proposed the structures. From 9 unlike places it found 1 site and traced 3 paths between sites, and 5 exchanges with one surface atom, of which DFT followed the lowest if it came within about 0.6 eV of the hops. Every energy here is DFT's, but which sites a saddle joins, and the stability of each point in other directions, rest on that corrected potential.", "left_out": "The energies have no zero-point or thermal part, and no spin–orbit coupling. The cell is neutral, and the surface has no defects but those named."}, "known_errors": ["No measurement on a strained, capped, alloyed or partly covered metal was compared. Against 87 measured barriers on flat faces, mostly of metals, r²SCAN+rVV10's median error is 26% (0.08 eV), more often too high than too low, which misses our mark of 20%. Between cases that share an adatom or a substrate and differ by over 0.1 eV, it has the right order in 169 of 186 pairs, with a mean error of 47% of the mean difference. The measurements have errors too, and those of different laboratories sometimes differ severalfold. On the 67 that all three have, the median errors are 25% in r²SCAN+rVV10, 26% in PBEsol and 19% in RPBE.", "Against 26 measured adsorption energies of metal atoms, nearly all on metals, r²SCAN+rVV10's median error is 26% (0.53 eV; always guessing the measured median gives 15%), and it binds too strongly in 21. That misses our mark of 10%.", "A harder search from other starts, begun on another potential, was made for 24 random cases of this sort. It changed none of 31 barriers by over 0.03 eV, and 2 more had a value in only one of the searches. Rearranged structures are only met by chance, and it met one over 0.1 eV below the usual search's lowest in 1 of those cases. In one its lowest site was 1.6 eV (20%) higher.", "In 15 random cases on flat metals, two more layers with a finer k-mesh and more vacuum changed barriers by a mean of 0.01 eV (2% of their mean size) and at most 0.03 eV, and adsorption energies by a mean of 0.04 eV (1% or less of their mean size) and at most 0.14 eV. In 1 case the larger cell gave no barrier. In one more the two cells' lowest sites were unlike structures, 2.8 eV apart.", "In 11 random cases on flat metals, a wider cell changed barriers by a mean of 0.01 eV (3% of their mean size) and at most 0.07 eV, and adsorption energies by a mean of 0.04 eV (1% of their mean size) and at most 0.11 eV. In one more the two cells' lowest sites were unlike structures, 1.1 eV apart."], "meanings": "An adsorption energy is from the clean slab and the free atom, and is negative where the atom binds. A barrier for hopping is the highest saddle on the lowest route that was found from the adatom's lowest site to a copy of it, less that site's energy. A structure counts as rearranged, and not as a site, if an atom of the slab has left its place, or if the adatom lies over 2 Å below where it would touch the slab from above (by covalent radii). In an exchange the adatom takes a surface atom's place, and that atom becomes the adatom. Its barrier also counts from the lowest site.", "doubts": ["Some of these results are doubtful; see the notes after them."], "energies_eV": {"barrier for hopping, in the easiest direction": {"r²SCAN+rVV10": 1.505, "PBEsol": 1.633, "RPBE": 1.346}, "barrier for exchange with a surface atom": {"r²SCAN+rVV10": 0.181, "PBEsol": 0.124, "RPBE": 0.047}, "adsorption energy": {"r²SCAN+rVV10": -4.369, "PBEsol": -5.307, "RPBE": -4.029}, "energy after an exchange, from the adatom's lowest site": {"r²SCAN+rVV10": -1.052}, "adsorption energy in the rearranged structure": {"r²SCAN+rVV10": -5.421}}, "agreement_between_methods": ["The barrier for hopping spans 0.287 eV among these 3 methods, or 19% of their mean size.", "The adsorption energy spans 1.278 eV among these 3 methods, or 28% of their mean size.", "Of the easiest hop and exchange, exchange is lower in r²SCAN+rVV10, PBEsol and RPBE.", "They agree on the sign of each energy that more than one of them gives."], "rates_per_second": {"about": "At 25, 100, 250 and 400 °C, for crossing one copy of that saddle from the site that its barrier counts from, by transition-state theory with no tunnelling or recrossing. Every method takes r²SCAN+rVV10's prefactors, which treat the adatom alone, on a held slab, as a quantum harmonic oscillator. The prefactors haven't been checked against measurements, and an error of 0.1 eV in a barrier changes a rate 49-fold at 25 °C and 5.6-fold at 400 °C.", "hopping, in the easiest direction": {"prefactor": "4.3e12, 4.2e12, 4.2e12, 4.2e12 (from vibrations of 3.8, 4.0 and 5.0 THz at the site, and 3.6 and 5.1 THz across the saddle)", "r²SCAN+rVV10": "1.6e-13, 2.0e-8, 1.3e-2, 2.3e1", "PBEsol": "1.1e-15, 3.7e-10, 7.8e-4, 2.5e0", "RPBE": "7.6e-11, 2.8e-6, 4.6e-1, 3.5e2", "fastest_over_slowest": "7.1e4, 7.5e3, 5.8e2, 1.4e2"}, "exchange with a surface atom": {"prefactor": "4.3e12, 4.2e12, 4.2e12, 4.2e12 (assumed to be that for hopping in the easiest direction, so these rates may be tenfold off or more)", "note": "The barrier is under 3 kT from 25 °C in RPBE, and from 250 °C in PBEsol. The motion is then no longer by separate hops, and the rate is only a scale.", "r²SCAN+rVV10": "3.7e9, 1.5e10, 7.6e10, 1.9e11", "PBEsol": "3.4e10, 9.0e10, 2.7e11, 5.0e11", "RPBE": "6.9e11, 9.8e11, 1.5e12, 1.9e12", "fastest_over_slowest": "1.8e2, 65, 20, 10"}}, "routes_in_r²SCAN+rVV10": {"barrier for hopping, in the easiest direction": "Routes of this height span the whole plane. On the corrected potential one of them has 2 moves, of 2.1 and 2.9 Å, and advances by (5.0, 0.0) Å.", "barrier for exchange with a surface atom": "On the corrected potential the Si atom that is pushed out ends 3.2 Å from where the adatom was."}, "sites_and_saddles_in_r²SCAN+rVV10": {"lowest site": {"place": "0.3 Å from a fourfold hollow", "nearest_neighbours_A": "1 Si at 2.25, 2 Cu at 2.44, 1 Cu at 2.52", "height_over_the_clean_slab's_outermost_atom_A": 1.47, "most_displaced_atom_of_the_slab": "Cu, by 0.22 Å", "adatom's_Bader_charge_e": -0.5, "adatom's_Hirshfeld_moment_muB": 1.66, "cell's_moment_muB": 1.88, "change_in_the_work_function_eV": -0.29, "atoms_around_the_adatom_A": "Ru 0.00 0.00 0.00; Si -1.18 -1.18 -1.50; Cu 1.66 -1.10 -1.42; Cu -1.10 1.66 -1.42; Cu 1.46 1.46 -1.46; Cu 0.18 0.18 -3.18; Cu 0.20 -2.30 -3.23; Cu -2.30 0.20 -3.23; Cu -1.07 -3.63 -1.49; Cu -3.63 -1.07 -1.49; Cu 1.46 -3.58 -1.53; Cu -3.58 1.46 -1.53"}, "saddle of the hop": {"energy_over_the_lowest_site_eV": 1.505, "place": "a bridge", "nearest_neighbours_A": "2 Cu at 2.35", "height_over_the_clean_slab's_outermost_atom_A": 1.71, "most_displaced_atom_of_the_slab": "Cu, by 0.22 Å", "adatom's_Bader_charge_e": 0.09, "adatom's_Hirshfeld_moment_muB": 2.28, "cell's_moment_muB": 2.38, "change_in_the_work_function_eV": -0.39, "adatom's_rough_share_of_the_motion_along_the_path": 0.87, "atoms_around_the_adatom_A": "Ru 0.00 0.00 0.00; Cu 0.00 1.34 -1.93; Cu 0.00 -1.44 -1.86; Cu -2.44 1.23 -1.62; Cu 2.44 1.23 -1.62; Si 2.44 -1.25 -1.67; Si -2.44 -1.25 -1.67; Cu 1.28 -0.04 -3.54; Cu -1.28 -0.04 -3.54; Cu 0.00 3.76 -1.73"}, "saddle of the exchange": {"energy_over_the_lowest_site_eV": 0.181, "nearest_neighbours_A": "1 Si at 2.19, 2 Cu at 2.37, 1 Cu at 2.68, 1 Cu at 2.76", "height_over_the_clean_slab's_outermost_atom_A": 1.02, "most_displaced_atom_of_the_slab": "Si, by 1.03 Å, with its neighbours 1 Ru at 2.19, 2 Cu at 2.26, 1 Cu at 2.34, 1 Cu at 2.46 Å", "adatom's_Bader_charge_e": -0.58, "adatom's_Hirshfeld_moment_muB": 1.31, "cell's_moment_muB": 1.44, "change_in_the_work_function_eV": -0.06, "adatom's_rough_share_of_the_motion_along_the_path": 0.4, "atoms_around_the_adatom_A": "Ru 0.00 0.00 0.00; Si 1.46 1.46 -0.74; Cu -2.01 0.77 -0.99; Cu 0.77 -2.01 -0.99; Cu -1.75 -1.75 -1.02; Cu -0.48 -0.48 -2.67; Cu 1.98 -0.42 -2.64; Cu -0.42 1.98 -2.64; Cu 0.65 3.56 -0.94; Cu 3.56 0.65 -0.94; Cu -1.82 3.27 -1.05; Cu 3.27 -1.82 -1.05; Cu 2.05 2.05 -2.92; Cu -3.01 -0.50 -2.84; Cu -0.50 -3.01 -2.84"}, "end of the exchange": {"energy_over_the_lowest_site_eV": -1.052, "nearest_neighbours_A": "1 Si at 2.22, 2 Cu at 2.53, 3 Cu at 2.56, 1 Cu at 2.58, 2 Cu at 2.70", "height_over_the_clean_slab's_outermost_atom_A": 0.02, "most_displaced_atom_of_the_slab": "Si, by 2.24 Å, with its neighbours 1 Ru at 2.22, 2 Cu at 2.35, 1 Cu at 2.37 Å", "place": "in the place of the atom that it pushed out", "adatom's_Bader_charge_e": -0.62, "adatom's_Hirshfeld_moment_muB": 0.0, "change_in_the_work_function_eV": 0.18, "atoms_around_the_adatom_A": "Ru 0.00 0.00 0.00; Si 1.21 1.21 1.41; Cu 1.29 -1.22 -1.81; Cu -1.22 1.29 -1.81; Cu -1.24 -1.24 -1.86; Cu 0.04 -2.56 -0.03; Cu -2.56 0.04 -0.03; Cu 1.30 1.30 -1.81; Cu 2.70 0.02 0.03; Cu 0.02 2.70 0.03; Cu -2.44 -2.44 -0.07; Cu 2.52 -2.45 -0.06; Cu -2.45 2.52 -0.06; Cu 0.04 0.04 -3.62; Cu 2.56 2.57 0.01"}}, "in_the_other_searches": {"PBEsol": {"lowest site": {"place": "0.3 Å from a fourfold hollow", "nearest_neighbours_A": "1 Si at 2.18, 2 Cu at 2.40, 1 Cu at 2.50", "size_of_the_adatom's_moment_muB": 0.0}, "saddle of the easiest hop": {"nearest_neighbours_A": "1 Si at 2.31, 1 Cu at 2.35, 1 Si at 2.39, 1 Cu at 2.41", "size_of_the_adatom's_moment_muB": 0.0}}, "RPBE": {"lowest site": {"place": "0.4 Å from a fourfold hollow", "nearest_neighbours_A": "1 Si at 2.20, 2 Cu at 2.46, 1 Cu at 2.60", "size_of_the_adatom's_moment_muB": 0.0}, "saddle of the easiest hop": {"nearest_neighbours_A": "1 Si at 2.30, 1 Si at 2.35, 1 Cu at 2.44, 1 Cu at 2.54", "size_of_the_adatom's_moment_muB": 0.0}}}, "clean_surface": {"work_function_eV": {"r²SCAN+rVV10": 4.64, "PBEsol": 4.64, "RPBE": 4.36}, "top_layer's_d_band_centre_from_the_Fermi_level_eV": {"r²SCAN+rVV10": {"Cu": -2.78}}}, "free_atom": {"moment_muB": {"r²SCAN+rVV10": 4.0, "PBEsol": 4.0, "RPBE": 4.0}}, "notes_on_the_results": {"doubts": ["The search met a structure in which the atom has gone beneath the surface, or displaced or reacted with its atoms, and which is 1.05 eV lower in r²SCAN+rVV10, 1.12 eV lower in PBEsol and 0.88 eV lower in RPBE. So any barriers are those of a metastable adatom. In r²SCAN+rVV10 that structure is the exchange's end.", "The methods give the adatom unlike spins at its lowest site, with 1.7 μB in r²SCAN+rVV10, 0.0 μB in PBEsol and 0.0 μB in RPBE."]}, "run_times": ["r²SCAN+rVV10 relaxation of a bulk metal in the DFT code (1 atoms): 8 s on 8 vCPUs (AMD EPYC).", "r²SCAN+rVV10 relaxation of a clean slab (80 atoms): 371 s on 16 vCPUs (AMD EPYC).", "search for sites and paths on the learned potential PET-MAD-S v1.6.0 (81 atoms): 1,039 s on 8 vCPUs (AMD EPYC).", "r²SCAN+rVV10 single points that steer the search in the DFT code, 7 runs (81 atoms): 68 to 449 s each on 16 vCPUs (AMD EPYC, Intel Xeon).", "search for sites and paths on the learned potential PET-MAD-S v1.6.0, corrected to the DFT points so far, 9 runs (81 atoms): 210 to 661 s each on 8 vCPUs (AMD EPYC, Intel Xeon).", "r²SCAN+rVV10 points that settle a minimum, and its search for lower states, in the DFT code, 2 runs (81 atoms): 397 to 584 s each on 16 vCPUs (AMD EPYC).", "r²SCAN+rVV10 points that settle a saddle, and its search for lower states, in the DFT code, 2 runs (81 atoms): 541 to 1,490 s each on 16 vCPUs (AMD EPYC).", "r²SCAN+rVV10 single point of a clean slab, with the search for lower states, in the DFT code (80 atoms): 355 s on 16 vCPUs (AMD EPYC).", "r²SCAN+rVV10 states of a free atom in the DFT code (1 atoms): 40 s on 8 vCPUs (AMD EPYC).", "r²SCAN+rVV10 single points for the adatom's vibrations in the DFT code, 2 runs (81 atoms): 544 to 790 s each on 16 vCPUs (AMD EPYC).", "PBEsol relaxation of a bulk metal in the DFT code (1 atoms): 7 s on 8 vCPUs (AMD EPYC).", "PBEsol relaxation of a clean slab, 2 runs (80 atoms): 21 to 216 s each on 16 vCPUs (AMD EPYC).", "PBEsol single point of a clean slab, with the search for lower states, in the DFT code (80 atoms): 249 s on 16 vCPUs (AMD EPYC).", "PBEsol states of a free atom in the DFT code (1 atoms): 14 s on 8 vCPUs (AMD EPYC).", "PBEsol points that settle a minimum, and its search for lower states, in the DFT code, 2 runs (81 atoms): 336 to 491 s each on 16 vCPUs (AMD EPYC, Intel Xeon).", "PBEsol points that settle a saddle, and its search for lower states, in the DFT code, 3 runs (81 atoms): 496 to 1,233 s each on 16 vCPUs (AMD EPYC, Intel Xeon).", "PBEsol single points that steer the search in the DFT code, 4 runs (81 atoms): 92 to 195 s each on 16 vCPUs (AMD EPYC, Intel Xeon).", "RPBE relaxation of a bulk metal in the DFT code (1 atoms): 6 s on 8 vCPUs (AMD EPYC).", "RPBE relaxation of a clean slab, 2 runs (80 atoms): 19 to 219 s each on 16 vCPUs (AMD EPYC).", "RPBE single point of a clean slab, with the search for lower states, in the DFT code (80 atoms): 231 s on 16 vCPUs (AMD EPYC).", "RPBE states of a free atom in the DFT code (1 atoms): 16 s on 8 vCPUs (AMD EPYC).", "RPBE points that settle a minimum, and its search for lower states, in the DFT code, 2 runs (81 atoms): 308 to 574 s each on 16 vCPUs (AMD EPYC).", "RPBE points that settle a saddle, and its search for lower states, in the DFT code, 3 runs (81 atoms): 426 to 708 s each on 16 vCPUs (AMD EPYC).", "RPBE single points that steer the search in the DFT code, 4 runs (81 atoms): 135 to 215 s each on 16 vCPUs (AMD EPYC)."]}